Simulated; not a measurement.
{"formula": "PuNi2", "space_group": "Fd-3m", "property": "plasma frequency and Fermi velocity", "method": {"name": "r²SCAN", "program": "The DFT code and BoltzTraP2 26.3.1", "known_error": "In our tests on 28 metals, its plasma frequencies missed the measured ones by 13% in the median and were mostly too high, most of all in the magnets Fe and FeSn, at 1.7 and 2.6 times the measured."}, "notes": ["BoltzTraP2 interpolated the bands from 3650 irreducible k-points. The sums over the Fermi surface are at 300 K, without spin–orbit coupling, averaged over magnetic domains. The plasma frequency is Drude's, unscreened. All electrons are taken to have one mean free path λ, which isn't calculated. Correlations that make electrons heavier are left out.", "In reality an actinide's 5f bands are much changed by spin–orbit coupling and by correlation, which are left out, so these figures are only a rough guide wherever those bands reach the Fermi level.", "These are the figures of the magnetic order that is given, and can change much with that order.", "The remaining notes are on the crystal's structure and ground state.", "A partly filled 5f shell has several states in r²SCAN, and a calculation can end in one that is up to 0.1 eV per atom above the lowest, with another gap and another ranking of the magnetic orders. In our tests, r²SCAN's volumes for metals with moments on plutonium ran from 6% too small to 10% too large.", "The ground state's moments on plutonium are the spins alone, without the orbital moments that spin–orbit coupling brings. The real moments on plutonium, and their order, may be quite different, and in many such metals they vanish.", "DFT can miss strong correlation in the 5f bands of plutonium, so the real states at the Fermi level may be quite different.", "r²SCAN can give a metal moments that are too large, or that the real one lacks, and can choose the wrong order."], "caution": "The crystal's structure or ground state is in some doubt; see the notes after the results.", "values": {"plasma_frequency_eV": 1.48, "rms_fermi_velocity_1e5_m_per_s": 1.75, "resistivity_times_mean_free_path_1e-16_ohm_m2": 44.2}, "structure": {"origin_choice": 2, "cell": {"a": 7.092}, "sites": [["Pu", "8a", 0.125, 0.125, 0.125], ["Ni", "16d", 0.5, 0.5, 0.5]], "relaxed_in": "r²SCAN", "starting_structure": "a measured one from the Crystallography Open Database"}, "ground_state": {"method": "r²SCAN", "program": "dft", "energy_above_hull_meV_per_atom": 0, "magnetic_order": "antiferromagnetic"}, "notes_on_the_results": {"notes": ["On their own k-mesh, these sums have 0.41 states per eV and atom at the Fermi level.", "The remaining notes are on the crystal's structure and ground state.", "Learned potentials relaxed some other structures of this formula and put them higher, and DFT didn't calculate them, so one may still be lower.", "Relaxing the crystal in its magnetic order failed or led to another order, so its structure is not its own minimum.", "Spin–orbit coupling takes the ground state's density of states at the Fermi level from 0.51 to 0.80 per eV per atom. So large a change may come from a sharp peak, and is then unreliable."]}, "run_times": {"this_property": ["r²SCAN single point with band energies, 23 runs (12 atoms, 490 k-points, spin-polarised): from 62 s (bands at 80 k-points) to 2.0 min (bands at 332 k-points) on 16 vCPUs (AMD EPYC), summing to 32 min.", "BoltzTraP2, band interpolation and Boltzmann transport, 4 runs (12 atoms): from 5 s (24 bands, 80 irreducible k-points) to 18 s (24 bands, 1,372 irreducible k-points) on 4 vCPUs (AMD EPYC), summing to 38 s.", "BoltzTraP2, band interpolation and Boltzmann transport (12 atoms, 24 bands, 3,650 irreducible k-points): 49 s on 32 vCPUs (Intel Xeon).", "Together these used 9.1 vCPU-hours."]}}